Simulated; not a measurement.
{"film": "phosphosilicate glass with one P to eight Si", "guest": "Tl", "charge": "+1", "method": "Plane-wave PAW DFT in our DFT code, at Γ, in fixed periodic cells with one added atom of the guest. Many starts were proposed by a learned potential, and r²SCAN found every structure here, with a cutoff of 330 eV, coarse grids and a held total spin. Energies are single points at those structures, with a free spin and the program's search for lower electronic states, in r²SCAN, r²SCAN+rVV10 and PBEsol at 570 eV, and in HSE06 and DD-PBE0 at 510 eV. (The cutoffs are smooth, and the program's warnings quote their upper ends, 10% higher.) Another method may prefer another site, spin or path than r²SCAN's. DD-PBE0 is PBE0 with 1/ε∞ of exact exchange, here 0.46. A full shell with a wide gap was tested for a magnetic state only in r²SCAN. There is no spin–orbit coupling, and no thermal or zero-point term. A cell's highest filled and lowest empty Kohn–Sham levels are given where they lie at the guest, shifted for its images, which can put them outside the gap.", "cells": "The film is modelled by 5 periodic cells, with no surface, which were chosen from 12 for a low energy and a wide gap. Each was built from chosen groups, with no dangling bond, by Wooten, Winer and Weaire's bond switching on our own rough springs, at a chosen 2.2 g/cm³, so its chemistry is assumed, and a deposited film has more defects. The learned potential PET-MAD-S 1.6 then relaxed each, with or without a brief anneal, and kept whichever of 50 or more local disturbances lowered it, and r²SCAN+rVV10 relaxed it to zero stress. This record uses 3 of them.", "check_against_measurements": "r²SCAN's barrier of Cu⁺ is twice a tracer's 0.5 eV in a CVD glass with 4% P (Gupta et al., Appl. Phys. Lett., 1992), whose prefactor is too low for a hop in the bulk. In the method's main check, which it missed, singly charged ions' barriers in SiO₂ and As₂Se₃ were about a quarter too low.", "known_errors": "Cells' barriers scatter by a median 21% of their mean. A missed chain leaves a barrier too high, and a missed site too low. Searched twice as hard from another seed, 11 barriers under 2.8 eV moved by a mean of 7% (37% at worst). Higher ones are usually too high: 11 moved by a mean of 12% (39% at worst), mostly downwards. The RPA, at r²SCAN's structures, differed from 113 full shells' barriers by a mean of 4%, and VASP's r²SCAN from 14 barriers by 1%. In cells four times as large, 9 barriers at charge +1 moved by a mean of 1.4%, and 3 other saddles weren't found again. Real films have rarer and deeper traps, and other defects, than a few small cells do.", "film_alone": {"atoms_in_a_cell": {"Si": 32, "P": 4, "O": 74}, "density_g_per_cm3": 2.31, "r²SCAN_permittivity_at_Γ_as_a_median_of_three_cells": {"static": 4.0, "optical": 2.19}, "gap_at_Γ_eV": {"r²SCAN": 6.0, "r²SCAN+rVV10": 5.88, "PBEsol": 5.3, "HSE06": 7.1, "DD-PBE0": 10.04}}, "definitions": "A cell's barrier is the highest top on the lowest chain of hops found that takes the guest from its lowest site to a site at least 10 Å away, and counts from the lowest site. The search, in r²SCAN, pulled the guest from the low sites in many directions, ran elastic bands between some of them, converged the saddles that mattered, and relaxed to both sides of each. The other methods were run only at the first site and r²SCAN's one or two highest tops, so they can miss their own highest. It's that atom's own barrier, with no field and no other defect. The charge is the whole cell's, and the barrier has no correction for its images. The film's strain energy is that of its atoms as they stand, with the guest taken away, over the untouched film. Its lasting change compares the last site with the first, each emptied and relaxed. Two of the film's atoms count as bonded up to 0.33 Å over their covalent radii's sum, unless both are Si, Ge, B or P and they share two or more N, O or C neighbours. A bond is listed as broken or made only if their distance also changes by over 0.5 Å, and a metal's contacts with metals, Si or Ge aren't listed.", "this_charge's_mean_energy_over_the_stablest_at_mid-gap_eV": {"r²SCAN": 0.0, "HSE06": 0.0}, "mean_barrier_eV": {"r²SCAN": 1.31, "r²SCAN+rVV10": 1.31, "PBEsol": 1.18, "HSE06": 1.3, "DD-PBE0": 1.3}, "methods_spread_percent_of_r²SCAN's": 10, "methods_agree_on_the_cells'_order": true, "rates": {"about": "log₁₀ of the rate a second of such a move, from each method's mean barrier, with an assumed prefactor of 10¹³ a second, no field, and the film and the charge unchanged. An error of 0.2 eV is 1.5 powers of ten at 400 °C.", "100 °C": {"r²SCAN": -4.7, "r²SCAN+rVV10": -4.7, "PBEsol": -2.9, "HSE06": -4.6, "DD-PBE0": -4.6, "r²SCAN's_slowest_and_fastest_cells": [-8.6, -0.3]}, "400 °C": {"r²SCAN": 3.2, "r²SCAN+rVV10": 3.2, "PBEsol": 4.2, "HSE06": 3.3, "DD-PBE0": 3.3, "r²SCAN's_slowest_and_fastest_cells": [1.0, 5.6]}}, "by_cell": {"cell 1": {"search": "95 pulls and 2 bands met 13 sites and 5 converged saddles, in 2,083 force calls, until nothing was left to try.", "barrier_eV": {"r²SCAN": 0.99, "r²SCAN+rVV10": 1.0, "PBEsol": 0.9, "HSE06": 0.96, "DD-PBE0": 0.96}, "r²SCAN": {"lowest_site": {"film's_bonds_changed": "none", "neighbours_Å": "O 2.44", "guest's_Bader_charge_e": 0.86, "cell's_moment_μB": 0, "highest_filled_level": {"over_the_film's_valence_edge_eV": -0.82, "share_on_the_guest": 0.36}, "film's_strain_energy_eV": 0.34, "atoms_within_3.6_Å_of_the_guest_xyz": "O 0.98 2.19 -0.48; O 2.50 -1.43 0.51; O -1.07 -2.54 0.99; O 1.96 0.46 2.15; O -1.58 -2.16 -1.51; O -2.06 -0.54 2.27; O -0.76 -0.14 -3.06; O -2.05 1.96 1.84; O -3.36 0.38 0.10; Si -2.98 0.63 1.67; P 0.78 2.99 -1.70; Si -1.50 -2.06 2.48"}, "highest_top": {"distance_from_the_lowest_site_Å": 7.1, "film's_bonds_changed_since_then": "none", "neighbours_Å": "O 2.70", "guest's_Bader_charge_e": 0.85, "cell's_moment_μB": 0, "lowest_empty_level": {"over_the_film's_valence_edge_eV": 4.47, "share_on_the_guest": 0.61}, "film's_strain_energy_eV": 0.48, "atoms_within_3.6_Å_of_the_guest_xyz": "O -0.50 -1.84 1.91; O 1.91 1.31 1.53; O -1.99 -0.08 -1.94; O 2.06 1.73 -1.03; O -2.26 -1.78 0.02; O -0.05 1.52 -2.54; O 0.40 3.07 0.42; Si 1.90 2.47 0.40; Si -1.27 -2.78 0.82; O -0.12 -3.31 -0.20; Si -1.63 1.30 -2.69; Si -2.80 -1.40 -1.46; O 1.31 -0.54 3.22; Si 1.39 1.05 3.06; Si 1.37 2.27 -2.40"}, "hops": [{"top_eV": 0.88, "neighbours_at_the_top_Å": "O 2.54, O 2.64", "next_site_eV": 0.24, "neighbours_there_Å": "none (the nearest is O at 2.85)", "guest_moves_Å": 4.1, "film's_largest_move_Å": 0.7}, {"top_eV": 0.99, "neighbours_at_the_top_Å": "O 2.70", "next_site_eV": 0.03, "neighbours_there_Å": "O 2.43", "guest_moves_Å": 5.2, "film's_largest_move_Å": 0.4}, {"top_eV": 0.62, "neighbours_at_the_top_Å": "O 2.34", "next_site_eV": 0.33, "neighbours_there_Å": "none (the nearest is O at 2.72)", "guest_moves_Å": 3.9, "film's_largest_move_Å": 0.2}], "film's_bonds_changed_at_the_end": "none", "lasting_change_in_the_film_eV": 0.0}}, "cell 2": {"search": "253 pulls and 5 bands met 28 sites and 15 converged saddles, in 7,870 force calls, of which the last 3,721 gained little or nothing.", "barrier_eV": {"r²SCAN": 1.6, "r²SCAN+rVV10": 1.62, "PBEsol": 1.44, "HSE06": 1.57, "DD-PBE0": 1.52}, "r²SCAN": {"lowest_site": {"film's_bonds_changed": "none", "neighbours_Å": "O 2.59", "guest's_Bader_charge_e": 0.88, "cell's_moment_μB": 0, "lowest_empty_level": {"over_the_film's_valence_edge_eV": 5.01, "share_on_the_guest": 0.53}, "film's_strain_energy_eV": 0.22, "atoms_within_3.6_Å_of_the_guest_xyz": "O -2.43 0.26 -0.86; O -1.77 -2.25 0.21; O -0.33 2.63 -1.34; O 0.05 1.05 2.83; O 2.21 2.23 -1.05; O 0.14 -2.96 -1.56; O 2.54 0.51 2.20"}, "highest_top": {"distance_from_the_lowest_site_Å": 6.5, "film's_bonds_changed_since_then": {"broken": {"Si–O": 1}, "made": {"Si–O": 1}}, "neighbours_Å": "O 2.52, O 2.62", "guest's_Bader_charge_e": 0.86, "cell's_moment_μB": 0, "lowest_empty_level": {"over_the_film's_valence_edge_eV": 4.58, "share_on_the_guest": 0.6}, "film's_strain_energy_eV": 0.74, "atoms_within_3.6_Å_of_the_guest_xyz": "O 1.40 -2.08 0.32; O -0.67 2.25 -1.15; O -1.96 -1.27 1.57; O -2.05 1.32 1.61; O -0.41 0.32 -3.03; O -0.09 2.85 1.45; Si -2.98 0.01 1.62; O 1.40 -1.27 2.82; Si -0.58 1.94 -2.75; Si 1.25 -2.56 1.87; Si -0.28 3.44 -0.06; Si 2.46 -2.35 -0.90; O 3.23 -0.94 -1.21"}, "hops": [{"top_eV": 1.25, "neighbours_at_the_top_Å": "O 2.58", "next_site_eV": 0.24, "neighbours_there_Å": "none (the nearest is O at 2.72)", "guest_moves_Å": 6.7, "film's_largest_move_Å": 0.3}, {"top_eV": 1.09, "neighbours_at_the_top_Å": "O 2.68", "next_site_eV": 0.07, "neighbours_there_Å": "O 2.65", "guest_moves_Å": 0.3, "film's_largest_move_Å": 2.6}, {"top_eV": 1.6, "neighbours_at_the_top_Å": "O 2.52, O 2.62", "next_site_eV": 0.25, "neighbours_there_Å": "O 2.42", "guest_moves_Å": 8.6, "film's_largest_move_Å": 0.3, "lesser_sites_passed": 1}], "film's_bonds_changed_at_the_end": {"broken": {"Si–O": 1}, "made": {"Si–O": 1}}, "lasting_change_in_the_film_eV": 0.06}}, "cell 3": {"search": "128 pulls and 11 bands met 21 sites and 9 converged saddles, in 3,162 force calls, until nothing was left to try.", "barrier_eV": {"r²SCAN": 1.35, "r²SCAN+rVV10": 1.32, "PBEsol": 1.18, "HSE06": 1.39, "DD-PBE0": 1.42}, "r²SCAN": {"lowest_site": {"film's_bonds_changed": "none", "neighbours_Å": "O 2.69", "guest's_Bader_charge_e": 0.87, "cell's_moment_μB": 0, "lowest_empty_level": {"over_the_film's_valence_edge_eV": 5.13, "share_on_the_guest": 0.51}, "film's_strain_energy_eV": 0.34, "atoms_within_3.6_Å_of_the_guest_xyz": "O -0.27 0.42 2.64; O 0.14 -2.85 0.57; O -1.43 2.33 -1.16; O -2.21 -1.85 0.98; O 1.12 -0.25 -2.83; O 0.84 2.93 -0.21; O 2.49 1.40 1.12; O 0.95 -2.59 -2.01; Si 1.70 2.82 1.14; P 0.54 -1.56 -3.11; P -0.37 1.83 3.05; O 2.37 -0.82 2.58"}, "highest_top": {"distance_from_the_lowest_site_Å": 6.3, "film's_bonds_changed_since_then": "none", "neighbours_Å": "O 2.36, O 2.63", "guest's_Bader_charge_e": 0.84, "cell's_moment_μB": 0, "highest_filled_level": {"over_the_film's_valence_edge_eV": -0.66, "share_on_the_guest": 0.37}, "lowest_empty_level": {"over_the_film's_valence_edge_eV": 4.79, "share_on_the_guest": 0.57}, "film's_strain_energy_eV": 1.01, "atoms_within_3.6_Å_of_the_guest_xyz": "O 1.46 -1.69 0.74; O 1.13 2.16 -0.99; O -1.91 -2.24 -0.34; O -1.35 2.06 -1.70; O -2.90 0.12 -0.88; Si -0.30 2.95 -0.88; P 0.85 -2.45 1.85; O -0.80 3.08 0.64; O 0.22 -1.49 2.93; Si -3.09 -1.18 0.06; O -2.85 -0.69 1.55; O 3.23 1.39 0.34"}, "hops": [{"top_eV": 1.12, "neighbours_at_the_top_Å": "O 2.52, O 2.69", "next_site_eV": 0.61, "neighbours_there_Å": "O 2.57", "guest_moves_Å": 4.1, "film's_largest_move_Å": 1.1}, {"top_eV": 1.35, "neighbours_at_the_top_Å": "O 2.36, O 2.63", "next_site_eV": 0.46, "neighbours_there_Å": "O 2.43", "guest_moves_Å": 3.9, "film's_largest_move_Å": 0.3}, {"top_eV": 0.87, "neighbours_at_the_top_Å": "O 2.36", "next_site_eV": 0.38, "neighbours_there_Å": "O 2.48", "guest_moves_Å": 2.4, "film's_largest_move_Å": 1.2}, {"top_eV": 1.28, "neighbours_at_the_top_Å": "O 2.54, O 2.64", "next_site_eV": 0.49, "neighbours_there_Å": "none (the nearest is O at 3.00)", "guest_moves_Å": 4.1, "film's_largest_move_Å": 0.3}], "film's_bonds_changed_at_the_end": "none", "lasting_change_in_the_film_eV": 0.1}}}, "run_times": ["further relaxations at one charge, in r²SCAN at the searches' cutoff, in our DFT code, 3 runs (111 atoms): 43 to 67 s each on one H100.", "a stretch of the search for hops, in r²SCAN at the searches' cutoff, in our DFT code, 3 runs (111 atoms): 220 to 757 s each on one H100.", "single points in r²SCAN, with the search for lower states, in our DFT code, 9 runs (110 to 111 atoms): 61 to 477 s each on 8 vCPUs (AMD EPYC 9755).", "single points in r²SCAN, then r²SCAN+rVV10, then PBEsol, with the search for lower states, in our DFT code, 8 runs (111 atoms): 86 to 271 s each on 8 vCPUs (AMD EPYC 9755).", "single points in HSE06, then DD-PBE0, with the search for lower states, in our DFT code, 8 runs (111 atoms): 15 to 27 s each on one H100.", "relaxations of the film with the guest taken out, in r²SCAN at the searches' cutoff, in our DFT code, 3 runs (110 atoms): 142 to 273 s each on 4 vCPUs (AMD EPYC 9755)."]}